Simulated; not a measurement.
{"property": "capture of carriers at a defect's level", "host": "zinc-blende GaP", "formula": "GaP", "space_group": "F-43m", "defect": "Mo on a site of Ga", "symbol": "Mo_Ga", "level": "(+1/0)", "series": ["Capture at the levels of Mo_Ga in zinc-blende GaP", "Capture at the (+1/0) level of Mo_Ga in zinc-blende GaP, alone and with a neighbouring defect", "Capture at the (+1/0) level of defects on a site of Ga in zinc-blende GaP", "Capture at the (+1/0) level of Mo on a cation's site, in several hosts"], "method": "Every value is calculated by DFT, and not measured, in our plane-wave PAW DFT code. Each is under its method's name: the screened hybrid HSE06; DD-r²SCAN, which is r²SCAN with a share of 1/ε∞ = 0.107 of unscreened exact exchange; the middle-range hybrid HISS; or plain r²SCAN, whose gap is too narrow. The cell has 216 sites, on r²SCAN's lattice, with one mean-value k-point and smooth cutoffs centred on 300 eV (HSE06 and HISS) and 450 eV (DD-r²SCAN and r²SCAN). Each charge's start came from a search of many sites, shapes and spins in r²SCAN and HSE06. HSE06 relaxed those starts. To find two states that a downhill path joins, one charge's structure is then given the other charge and relaxed. Each method relaxed both states at those spins, and followed each along the line through the minima, with closed shells kept unpolarised. Lower electronic states were searched for at both minima's structures, and not at the other points. The points take a looser SCF tolerance than the default, which moved a test's energy by under 0.2 meV. Where the carrier leaves its orbital on the defect, the difference of the two curves is extended as a straight line. Levels have Kumagai and Oba's correction (Phys. Rev. B 89, 195205), and count from that method's own band edges. The ions beyond the cell are added, as a second vibration that a point charge displaces, to the relaxation energies, Huang–Rhys factors, light, barriers and cross-sections. Cross-sections follow Alkauskas, Yan and Van de Walle (Phys. Rev. B 90, 075202), on each method's anharmonic curves. All take HSE06's electron–phonon coupling with the bands within 26 meV of the edge, uncorrected for the cell's charge, and a point charge's Sommerfeld factor at HSE06's harmonic mean mass. That analysis is by our own code. There is no spin–orbit coupling, dispersion term, vibrational entropy or narrowing of the gap by vibrations.", "lab_check": {"result": "This kind missed most of the marks that were set before it was compared with measurements. Only its levels passed. The figures are HSE06's, mostly for Si, Ge and GaN, and no gate oxide or silicon nitride was checked.", "levels": "Passed in HSE06 and DD-r²SCAN, and missed in the other two. 55 of 57 were found, and missed by 0.13 eV on average (10% of the gap), and by up to 0.67. DD-r²SCAN's missed by 0.13, HISS's by 0.18 and r²SCAN's by 0.28. Differences within a host missed by 0.14 eV, which is 90% of their mean size, though those over 0.2 eV had the right sign in 93% of pairs. The only three in oxides (Ga₂O₃ and ZnO) were all about 0.4 eV too shallow (34 to 71% of their depth). HSE06's gaps of GaN and AlN are 8% too narrow, and the other hybrids' 5 to 16% too wide. Oxides' gaps may be further off.", "relaxation_energies": "Missed. 20 were too large by 0.17 eV on average (53% of the measured mean), as an offset and not a factor, and the other hybrids' were larger still. In GaN about 0.07 eV of that comes from how the measured ones are defined. Changes within a host were good to 28%, and those over 0.1 eV had the right sign in 96% of pairs. Ten phonon energies were 37% too low, largely as they leave out the ions beyond the cell.", "light": "Missed. All 16 energies were too low, by 0.45 eV on average (17%; DD-r²SCAN's missed by 12% and HISS's by 11%) and by up to 1.3 in ZnO, though changes over 0.2 eV within a host all had the right sign. Ten widths in GaN were within 11% on average, but their order was unreliable.", "cross_sections": "Missed badly. 30 of 44 got a value. The 16 that release under three times their relaxation energy were off by a median factor of 10, and by up to 10⁵. The other 14 were off by a median factor of about 6,000, and by up to 10¹⁰ or more, nearly all too low, as were all 7 at attractive centres.", "barriers": "Missed. The cross-sections' own had a value for only 11, which missed by 0.02 eV on average, or as much as their size. Of the 16 classical barriers on the curves, 8 were under 0.1 eV, and the rest were 0.12 to 2.3 eV. So a high barrier or a small cross-section here doesn't show that the real capture is slow."}, "known_error": "A random sample, of 69 levels of 25 defects, was repeated in HSE06 in a cell about twice as large, at one k-point. In gaps over 2 eV the levels moved by 0.3% of the gap on average, the relaxation energies by 1.5% of their mean and the barriers by 5% of theirs. In narrower gaps those were 1.3%, 7% and 27%, the last mostly in a few cases. Cross-sections typically moved under twofold, but at worst by over 10⁵ (in Ge). By the later, fuller set of those repeats, about one in nine distances between the minima, and one in seven Huang–Rhys factors, moved by 10% or more. Searching 26 crossings in all coordinates changed their barriers by about 20% of their mean, and lowered 5 by over 0.1 eV. In a small cell, VASP's HSE06 repeated 172 sums of the two relaxation energies to 0.3% of their mean in the wider gaps, and to 0.5% in the narrower. In one more it ended in another electronic state, and was 55% higher. A barrier that rests on an extended curve is rough. Searching 47 defects again, with three times the random moves, found a state that was over 0.1 eV lower at 5 of their 154 stable charges (3%), all in oxides.", "definitions": "Q is the mass-weighted distance along the straight line from the higher charge's minimum (x = 0) to the lower's (x = 1). A charge's relaxation energy is its energy at the other's structure above its own minimum. Its phonon energy is from the cell's curvature along Q about that minimum, and its Huang–Rhys factor counts the phonons in its relaxation. A barrier on the curves is the least classical energy at which the two states meet, with the carrier at its band's edge. Tunnelling or a crossing off the line can make a real activation energy far lower, and a repulsive centre's field adds to it. Marcus's is (released − λ)²/4λ, for the mean relaxation energy λ, where the two are within twofold. A capture is inverted if it releases more than the final charge's relaxation energy. Light's energies are vertical ones, between the level and that band's edge. They're given where they lie in the gap and both charges keep the carrier on the defect, and don't show that it glows. A width is at half height, for a Gaussian. It takes one vibration along the line for all those in the cell, and so is narrower than they would give wherever soft and stiff ones both take part. A cross-section is for direct capture by many phonons alone, into one final structure, and is the coefficient over √(3kT/m), with the density-of-states mass. It leaves out capture through excited or hydrogen-like states, other vibrations, Auger capture and light, so a real one can be far larger. The carrier is taken to be in its band, though many oxides trap holes by themselves. A host's atom between the sites, with an empty site beside it, has sometimes just swung aside by about 1 Å, with its bonds whole. A small v is a vacancy.", "notes_with_values_in_HSE06_unless_they_name_another_method": ["Some of these results are doubtful; see the notes after them."], "band_gap_eV": {"HSE06": 2.26, "DD-r²SCAN": 2.35, "HISS": 2.54, "r²SCAN": 1.85}, "level_above_valence_band_eV": {"HSE06": 0.93, "DD-r²SCAN": 1.02, "HISS": 1.09, "r²SCAN": 0.74}, "distance_between_the_minima_u½Å": {"HSE06": 1.02, "DD-r²SCAN": 1.02, "HISS": 1.03, "r²SCAN": 0.98}, "longest_move_of_an_atom_Å": {"HSE06": 0.03, "DD-r²SCAN": 0.03, "HISS": 0.03, "r²SCAN": 0.03}, "part_of_each_relaxation_energy_from_ions_beyond_the_cell_eV": 0.02, "states": [{"charge": 1, "net_spin_μB": 2, "structure_in_HSE06": "One Mo lies on a 4-fold site of Ga, with 4 P at 2.37 Å.", "relaxation_energy_eV": {"HSE06": 0.09, "DD-r²SCAN": 0.09, "HISS": 0.1, "r²SCAN": 0.08}, "phonon_energy_meV": {"HSE06": 23, "DD-r²SCAN": 23, "HISS": 24, "r²SCAN": 23}, "Huang_Rhys_factor": {"HSE06": 3.4, "DD-r²SCAN": 3.4, "HISS": 3.6, "r²SCAN": 3.1}}, {"charge": 0, "net_spin_μB": 1, "structure_in_HSE06": "One Mo lies on a 4-fold site of Ga, with 4 P at 2.36 Å.", "relaxation_energy_eV": {"HSE06": 0.09, "DD-r²SCAN": 0.09, "HISS": 0.1, "r²SCAN": 0.08}, "phonon_energy_meV": {"HSE06": 23, "DD-r²SCAN": 23, "HISS": 25, "r²SCAN": 23}, "Huang_Rhys_factor": {"HSE06": 3.4, "DD-r²SCAN": 3.3, "HISS": 3.5, "r²SCAN": 3.1}}], "electron_capture": {"reaction": "Mo_Ga(+1) + e⁻ → Mo_Ga(0)", "centre": "attractive", "energy_released_eV": {"HSE06": 1.33, "DD-r²SCAN": 1.34, "HISS": 1.45, "r²SCAN": 1.11}, "barrier_rests_on_an_extended_curve_in": "HSE06, DD-r²SCAN, HISS and r²SCAN", "barrier_on_the_curves_eV": {"HSE06": "over 2.5", "DD-r²SCAN": "over 2.5", "HISS": "over 2.5", "r²SCAN": "over 2.5"}, "Marcus's_barrier_eV": {"HSE06": "over 2.5", "DD-r²SCAN": "over 2.5", "HISS": "over 2.5", "r²SCAN": "over 2.5"}, "emitted_light_eV": {"HSE06": 1.24, "DD-r²SCAN": 1.24, "HISS": 1.35, "r²SCAN": 1.02}, "its_width_at_0_K_eV": {"HSE06": 0.12, "DD-r²SCAN": 0.12, "HISS": 0.13, "r²SCAN": 0.12}, "absorbed_light_that_frees_the_carrier_eV": {"HSE06": 1.42, "DD-r²SCAN": 1.42, "HISS": 1.55, "r²SCAN": 1.19}, "doubts_on_the_cross_section": "In HSE06 the capture releases over three times its relaxation energy, where one vibration gives far too little, and other routes usually take over. An attractive centre often captures much faster through its hydrogen-like states.", "direct_multiphonon_cross_section_at_300_K_cm²": {"HSE06": "under 1e-24", "DD-r²SCAN": "under 1e-24", "HISS": "under 1e-24", "r²SCAN": "under 1e-24"}, "in_HSE06": {"coupling_eV_per_u½Å": 0.0048, "coupling_taken_at": "Mo_Ga(0)", "Sommerfeld_factor_at_300_K": 7.9}}, "hole_capture": {"reaction": "Mo_Ga(0) + h⁺ → Mo_Ga(+1)", "centre": "neutral", "energy_released_eV": {"HSE06": 0.93, "DD-r²SCAN": 1.02, "HISS": 1.09, "r²SCAN": 0.74}, "barrier_on_the_curves_eV": {"DD-r²SCAN": "over 2.5", "HISS": "over 2.5"}, "Marcus's_barrier_eV": {"HSE06": 1.93, "DD-r²SCAN": 2.4, "HISS": "over 2.5", "r²SCAN": 1.28}, "emitted_light_eV": {"HSE06": 0.84, "DD-r²SCAN": 0.93, "HISS": 1.0, "r²SCAN": 0.66}, "its_width_at_0_K_eV": {"HSE06": 0.12, "DD-r²SCAN": 0.12, "HISS": 0.13, "r²SCAN": 0.12}, "absorbed_light_that_frees_the_carrier_eV": {"HSE06": 1.02, "DD-r²SCAN": 1.11, "HISS": 1.19, "r²SCAN": 0.82}, "doubts_on_the_cross_section": "In HSE06 the capture releases over three times its relaxation energy, where one vibration gives far too little, and other routes usually take over. The coupling along the line is very weak, as it is where symmetry forbids it, so other vibrations, or a band just past the edge, may carry the capture. The coupling is that of one of several orbitals of nearly the same energy, so the carrier's own may differ.", "direct_multiphonon_cross_section_at_300_K_cm²": {"HSE06": "under 1e-24", "DD-r²SCAN": "under 1e-24", "HISS": "under 1e-24", "r²SCAN": "under 1e-24"}, "in_HSE06": {"coupling_eV_per_u½Å": 0.0006, "coupling_taken_at": "Mo_Ga(+1)", "Sommerfeld_factor_at_300_K": 1.0}}, "agreement_between_methods": {"the_level_lies": {"in the gap's lower half": "HSE06, DD-r²SCAN, HISS and r²SCAN"}, "the_lower_barrier_on_the_curves_is": {"the hole's": "HSE06 and r²SCAN", "neither, within 0.05 eV or both too high": "DD-r²SCAN and HISS"}, "the_electron's_capture_is": {"inverted": "HSE06, DD-r²SCAN, HISS and r²SCAN"}, "the_hole's_capture_is": {"inverted": "HSE06, DD-r²SCAN, HISS and r²SCAN"}, "range_of_λ_among_the_hybrids_as_percent_of_its_mean": 8}, "atoms_in_HSE06": {"orbital_that_takes_the_carrier": "By Löwdin's projections at x = 0.5 and one k-point, which can make like atoms differ, it has 73% on Mo1 (mostly d), and 2% on the half of the atoms that is furthest from the defect.", "bonds_and_near_distances_that_change_most_Å_from_+1_to_0": ["Ga2–P1 2.398 → 2.370", "Ga8–P4 2.398 → 2.371", "Ga7–P4 2.398 → 2.371", "Ga1–P2 2.398 → 2.371", "Ga5–P3 2.397 → 2.370", "Ga6–P3 2.397 → 2.370"], "columns": "atom | place at x = 0, in Å from the defect's middle | move to x = 1, in Å | moments at x = 0 and 1, in μB | Bader charges likewise", "nearest_atoms": ["Mo1 | 0.00 0.00 0.00 | 0.00 0.01 0.00 | 1.57 0.78 | 1.06 0.94", "P1 | -1.38 -1.36 1.36 | 0.01 0.01 0.00 | 0.03 0.02 | -0.93 -0.93", "P2 | 1.36 1.38 1.36 | -0.01 -0.01 0.00 | 0.03 0.02 | -0.93 -0.93", "P3 | 1.36 -1.36 -1.38 | -0.01 0.01 0.01 | 0.03 0.02 | -0.93 -0.93", "P4 | -1.37 1.37 -1.37 | 0.00 0.00 0.00 | 0.03 0.02 | -0.93 -0.94", "Ga1 | 2.74 -0.02 2.74 | -0.01 0.03 -0.01 | 0.02 0.00 | 0.96 0.95", "Ga2 | 0.02 -2.74 2.74 | -0.03 0.01 -0.01 | 0.02 0.00 | 0.96 0.95", "Ga3 | -0.03 2.75 2.74 | 0.03 -0.01 -0.01 | 0.02 0.00 | 0.96 0.95", "Ga4 | -2.75 0.03 2.74 | 0.01 -0.03 -0.01 | 0.02 0.00 | 0.96 0.95", "Ga5 | -0.03 -2.74 -2.75 | 0.03 0.01 0.01 | 0.02 0.00 | 0.96 0.95", "Ga6 | 2.74 0.03 -2.75 | -0.01 -0.03 0.01 | 0.02 0.00 | 0.96 0.95", "Ga7 | -2.75 -0.02 -2.75 | 0.01 0.03 0.01 | 0.02 0.00 | 0.96 0.95", "Ga8 | 0.02 2.75 -2.75 | -0.03 -0.01 0.01 | 0.02 0.00 | 0.96 0.95"]}, "curves_in_HSE06": {"columns": "x | Q in u½Å | the cell's energy in eV above its own minimum, of Mo_Ga(+1) | of Mo_Ga(0). Brackets mark a point that the curve leaves out, as one charge's electrons are changing their state there or before it, and a dash one that wasn't obtained.", "points": ["-6.66 | -6.80 | 2.586 | –", "-4.81 | -4.91 | 1.388 | (2.045)", "-3.09 | -3.16 | 0.590 | 1.068", "-1.46 | -1.49 | 0.136 | 0.399", "0.00 | 0.00 | 0.000 | 0.067", "0.25 | 0.26 | 0.004 | 0.038", "0.50 | 0.51 | 0.016 | 0.017", "0.75 | 0.77 | 0.037 | 0.004", "1.00 | 1.02 | 0.066 | 0.000", "2.43 | 2.49 | 0.400 | 0.144", "3.91 | 3.99 | 1.058 | 0.609", "5.37 | 5.49 | 2.042 | 1.409", "6.88 | 7.03 | 3.423 | 2.610"]}, "host_crystal": {"primitive_cell_Å": ["2.7260 -2.7260 0.0000", "-2.7260 0.0000 -2.7260", "2.7260 2.7260 0.0000"], "supercell_matrix": [[-3, -6, -3], [-3, 0, 3], [-3, 0, -3]], "nearest_image_Å": 16.4, "means_over_directions_in_r²SCAN": {"optical_permittivity": 9.38, "static_permittivity": 11.4, "mean_longitudinal_optical_phonon_meV": 49}, "masses_of_one_band_and_valley_in_HSE06": {"electron": {"density_of_states": 0.38, "harmonic_mean": 0.3}, "hole": {"density_of_states": 0.66, "harmonic_mean": 0.23}}}, "notes_on_the_results": {"notes_with_values_in_HSE06_unless_they_name_another_method": ["In this host bonds that should be equal can come out slightly unequal. "]}, "run_times": ["HSE06 relaxation and search for lower electronic states in our DFT code, 3 runs (216 atoms): 26 to 89 s each on one H100.", "HSE06 in our DFT code: both charges' relaxations, the points of both curves, and the searches for lower electronic states (216 atoms): 386 s on one H100.", "HSE06 relaxation of the perfect supercell, and band edges in the primitive cell, in our DFT code (216 atoms): 12 s on one H100.", "HSE06 electron–phonon couplings with the band edges in our DFT code (216 atoms): 352 s on one H100.", "DD-r²SCAN in our DFT code: both charges' relaxations, the points of both curves, and the searches for lower electronic states (216 atoms): 811 s on one H100.", "DD-r²SCAN relaxation of the perfect supercell, and band edges in the primitive cell, in our DFT code (216 atoms): 14 s on one H200.", "HISS in our DFT code: both charges' relaxations, the points of both curves, and the searches for lower electronic states (216 atoms): 556 s on one H100.", "HISS relaxation of the perfect supercell, and band edges in the primitive cell, in our DFT code (216 atoms): 26 s on one H100.", "r²SCAN in our DFT code: both charges' relaxations, the points of both curves, and the searches for lower electronic states (216 atoms): 3,667 s on 32 vCPUs (Intel Xeon 6975P-C).", "r²SCAN relaxation of the perfect supercell, and band edges in the primitive cell, in our DFT code (216 atoms): 47 s on 32 vCPUs (Intel Xeon)."]}